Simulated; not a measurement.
{"reaction": "Ti(NMe2)3(OtBu) → Ti(NMe2)2(OtBu) + NMe2", "what": "Loss of NMe2 from (tert-butoxo)tris(dimethylamido)titanium as a radical, in the gas", "ligands": {"NMe2": "dimethylamido", "OtBu": "tert-butoxo"}, "about": "Each species is calculated as one uncharged molecule in vacuum, in its lowest form found, whatever its form in a real solid, liquid or vapour. Molecules are chosen to fill series, and some have never been made.", "series": ["Loss of NMe2 from M(NMe2)3(OtBu) as a radical, in the gas", "Loss of X from Ti(OtBu)X3 as a radical, in the gas", "Loss of NMe2 from Ti(NMe2)3Z as a radical, in the gas"], "method": {"program": "The DFT code, in Gaussian basis sets, with all electrons and scalar relativity (X2C).", "structures": "Shapes, conformers and spins were searched with the learned potential OrbMol-v2. The lowest few of each spin were then relaxed in PBE0-D3(BJ), which also gave the harmonic vibrations. That used x2c-TZVPPall on C and H, and the energies' basis on other atoms.", "energies": "Single points on those structures, each with a search for lower electronic states, in x2c-TZVPPall (quadruple zeta from K on) with added diffuse functions, and with no counterpoise correction. Open shells are unrestricted, and so is a singlet where that lowers it. Each species has the spin that is lowest in ωB97M-V, which is the main method. ωB97M(2) is a double hybrid. Its second-order term can fail badly for a partly filled d shell, above all in the first row.", "CCSD(T)": "On restricted Hartree–Fock orbitals, in x2c-TZVPPall, plus MP2's change on going to x2c-QZVPPall with added diffuse functions. Hf to Hg instead have cc-pwCVTZ-PP and cc-pwCVQZ-PP, with core potentials. The valence is correlated, with any shells just under it, and the rest is frozen. It isn't extrapolated to a complete basis.", "thermal_terms": "An ideal gas at 1 bar, of rigid rotors with PBE0-D3(BJ)'s unscaled harmonic vibrations. The entropy of modes under about 100 cm⁻¹ is damped by Grimme's formula. Only one conformer counts, so entropies and free energies of floppy molecules are rough. All the methods share these terms, and the spin–orbit shift.", "charges_and_bond_orders": "Intrinsic charges and spin populations come from the DFT code's own form of intrinsic atomic orbitals, and bond orders are Wiberg–Mayer indices in similar orbitals.", "spin_orbit_coupling": "Only degenerate radicals' first-order lowering is counted, from their PBE0 orbitals, or for a free atom from the DFT code's built-in PBE atom."}, "check_against_measurements": "This reaction counts as unchecked, as the check had too few cases like it. On 30 measured transition metals' bond enthalpies (nearly all to F, Cl or methyl, and none of them to Zr or Hf), ωB97M-V is off by a mean of 18 kJ/mol (4.8%), and passes the marks that were set beforehand.", "check_of_the_search": "Of 139 random reactions that were searched again, with 2.5 times the effort and other random starts, 0 of 263 species and 2 of 32 saddles came out over 4 kJ/mol lower. The largest fall in a barrier was 41 kJ/mol (13%). The reaction enthalpies moved by a mean of 0.1 kJ/mol (0.04%). That leaves out 1 whose repeat hadn't ended.", "doubts": ["Some of these results are doubtful; see the notes after them."], "products_less_reactants": {"enthalpy_at_298_K_kJ_per_mol": {"ωB97M-V": 308.3, "PBE0-D3(BJ)": 308.4, "r²SCAN-D4": 318.4, "ωB97M(2)": 333.1, "CCSD(T)": 340.5}, "agreement": "The 5 values agree on its sign. They span 32 kJ/mol, or 10% of ωB97M-V's.", "its_parts_kJ_per_mol": {"ωB97M-V electronic energy": 318.8, "spin–orbit shift": 0.0, "PBE0-D3(BJ) zero-point energy": -12.4, "heating to 298 K": 1.9}, "PBE0-D3(BJ)_entropy_at_298_K_J_per_mol_K": 199, "ωB97M-V_Gibbs_energy_at_1_bar_kJ_per_mol": {"298 K": 249, "500 K": 208, "700 K": 167}, "D3(BJ)_dispersion's_part_of_PBE0's_value_kJ_per_mol": 25.9}, "the_broken_bond_in_PBE0-D3(BJ)": {"ligand": "NMe2", "distances_Å": {"Ti–N": 1.899}, "bond_order": 0.96, "relaxed_force_constant_N_per_m": 307, "ligand's_intrinsic_charge_e": -0.32, "ligand's_Bader_charge_e": -0.52, "electronic_energy_to_part_the_unrelaxed_fragments_kJ_per_mol": 352, "their_relaxation_afterwards_kJ_per_mol": {"the rest": -32, "the ligand": -1}}, "ceilings_on_the_rate": {"method": "A rough ceiling, as no path was searched: the equilibrium constant, times the rate at which the two products would rejoin if every collision of hard spheres 5 Å across did so, and at most kT/h. A barrier to rejoining, a change of spin or the need to line up makes the real rate lower, perhaps by powers of ten. It's the forward rate alone, in the high-pressure limit, so a small molecule at a reactor's pressure can be far slower, and a surface far faster. The rates aren't checked against measurements, and an error of 10 kJ/mol changes one 8-fold at 300 °C. The methods share their entropies, whose error can be tenfold too, and isn't in the spread.", "200 °C": {"log10_of_the_rate_per_s": {"ωB97M-V": -13.7, "PBE0-D3(BJ)": -13.7, "r²SCAN-D4": -14.9, "ωB97M(2)": -16.5, "CCSD(T)": -17.3}, "spread_across_methods_in_powers_of_ten": 3.6, "in_ωB97M-V": {"set_by": "the products' parting", "ΔH_kJ_per_mol": 307, "log10_of_the_prefactor_of_exp(−ΔH/RT)_per_s": 20.1}}, "300 °C": {"log10_of_the_rate_per_s": {"ωB97M-V": -7.8, "PBE0-D3(BJ)": -7.8, "r²SCAN-D4": -8.8, "ωB97M(2)": -10.1, "CCSD(T)": -10.8}, "spread_across_methods_in_powers_of_ten": 2.9, "in_ωB97M-V": {"set_by": "the products' parting", "ΔH_kJ_per_mol": 306, "log10_of_the_prefactor_of_exp(−ΔH/RT)_per_s": 20.0}}, "400 °C": {"log10_of_the_rate_per_s": {"ωB97M-V": -3.7, "PBE0-D3(BJ)": -3.7, "r²SCAN-D4": -4.5, "ωB97M(2)": -5.6, "CCSD(T)": -6.2}, "spread_across_methods_in_powers_of_ten": 2.5, "in_ωB97M-V": {"set_by": "the products' parting", "ΔH_kJ_per_mol": 304, "log10_of_the_prefactor_of_exp(−ΔH/RT)_per_s": 19.9}}}, "species": [{"species": "Ti(NMe2)3(OtBu)", "name": "(tert-butoxo)tris(dimethylamido)titanium", "formula": "C10H27N3OTi", "spin": "singlet", "starts_relaxed": {"by the learned potential": 40, "by DFT, until clearly higher": 2}, "in_PBE0-D3(BJ)": {"bonds_to_the_centre": [{"ligand": "NMe2", "count": 3, "distances_Å": {"Ti–N": 1.894}, "bond_order": 0.99, "relaxed_force_constant_N_per_m": 316, "ligand's_intrinsic_charge_e": -0.31}, {"ligand": "OtBu", "count": 1, "distances_Å": {"Ti–O": 1.802}, "bond_order": 0.92, "relaxed_force_constant_N_per_m": 335, "ligand's_intrinsic_charge_e": -0.4}], "angles_degrees": {"N–Ti–N": [106, 107, 108], "N–Ti–O": [111, 113]}, "centre's_charge_e": {"intrinsic": 1.35, "Bader": 2.16}, "dipole_moment_D": 0.46, "highest_filled_level_eV": -5.86, "orbital_gap_eV": 5.52, "zero_point_energy_kJ_per_mol": 971.8, "entropy_at_298_K_J_per_mol_K": 664, "strongest_harmonic_infrared_bands_[cm⁻¹,km/mol]": [[995, 404], [1074, 300], [1232, 350], [2967, 701], [3000, 273]], "atoms_Å": "Ti 0.000 0.000 0.000; C -0.023 -0.959 -2.717; N 0.490 -1.190 -1.390; C 1.398 -2.303 -1.333; H -0.585 -1.828 -3.088; H -0.699 -0.101 -2.728; H 0.782 -0.757 -3.437; H 1.780 -2.432 -0.320; H 2.256 -2.162 -2.007; H 0.904 -3.239 -1.633; C 1.057 -1.046 2.610; N 1.216 -0.225 1.440; C 2.449 0.522 1.449; H 1.091 -0.448 3.532; H 1.856 -1.799 2.687; H 0.102 -1.572 2.581; H 3.325 -0.143 1.464; H 2.526 1.153 0.561; H 2.520 1.176 2.331; C -2.324 0.209 1.630; N -1.699 -0.586 0.603; C -2.525 -1.675 0.162; H -1.669 1.027 1.944; H -2.547 -0.391 2.525; H -3.271 0.652 1.289; H -2.015 -2.246 -0.614; H -3.483 -1.320 -0.246; H -2.762 -2.360 0.989; C -2.004 2.768 -1.366; C -0.552 2.952 -0.941; C -0.464 3.883 0.262; C 0.276 3.497 -2.097; O -0.020 1.707 -0.576; H -2.585 2.342 -0.546; H -2.065 2.088 -2.218; H -2.453 3.720 -1.653; H 0.573 3.976 0.588; H -0.844 4.877 0.019; H -1.051 3.483 1.092; H 0.235 2.810 -2.944; H 1.318 3.607 -1.794; H -0.096 4.471 -2.422"}}, {"species": "Ti(NMe2)2(OtBu)", "name": "(tert-butoxo)bis(dimethylamido)titanium", "formula": "C8H21N2OTi", "spin": "doublet", "⟨S²⟩_in_ωB97M-V": 0.753, "starts_relaxed": {"by the learned potential": 32, "by DFT, until clearly higher": 2}, "in_PBE0-D3(BJ)": {"bonds_to_the_centre": [{"ligand": "NMe2", "count": 2, "distances_Å": {"Ti–N": 1.914}, "bond_order": 0.94, "relaxed_force_constant_N_per_m": 287, "ligand's_intrinsic_charge_e": -0.38}, {"ligand": "OtBu", "count": 1, "distances_Å": {"Ti–O": 1.79}, "bond_order": 0.97, "relaxed_force_constant_N_per_m": 388, "ligand's_intrinsic_charge_e": -0.4}], "angles_degrees": {"N–Ti–N": [124], "N–Ti–O": [118]}, "centre's_charge_e": {"intrinsic": 1.15, "Bader": 1.79}, "centre's_intrinsic_spin_population": 1.1, "dipole_moment_D": 0.21, "highest_filled_level_eV": -4.76, "orbital_gap_eV": 4.08, "zero_point_energy_kJ_per_mol": 756.6, "entropy_at_298_K_J_per_mol_K": 584, "strongest_harmonic_infrared_bands_[cm⁻¹,km/mol]": [[996, 326], [1089, 324], [1235, 392], [2970, 504], [3005, 179]], "atoms_Å": "Ti 0.000 0.000 0.000; C -2.457 -1.512 0.811; N -1.815 -0.250 0.552; C -2.700 0.862 0.796; H -3.316 -1.680 0.145; H -2.830 -1.568 1.844; H -1.764 -2.345 0.675; H -2.194 1.810 0.603; H -3.054 0.877 1.837; H -3.589 0.821 0.149; C 2.544 -1.246 -0.811; N 1.125 -1.416 -0.623; C 0.690 -2.739 -0.985; H 2.854 -0.234 -0.543; H 2.837 -1.421 -1.856; H 3.121 -1.947 -0.190; H 1.155 -3.511 -0.353; H -0.394 -2.841 -0.890; H 0.946 -2.974 -2.028; C 0.872 3.516 1.527; C 1.192 2.958 0.146; C 0.524 3.793 -0.937; C 2.698 2.906 -0.073; O 0.686 1.652 0.070; H 1.251 4.534 1.635; H -0.208 3.530 1.687; H 1.326 2.892 2.298; H 0.730 3.367 -1.920; H 0.891 4.822 -0.920; H -0.557 3.809 -0.789; H 2.921 2.481 -1.054; H 3.168 2.282 0.690; H 3.138 3.904 -0.021"}}, {"species": "NMe2", "name": "dimethylaminyl radical", "formula": "C2H6N", "smiles": "C[N]C", "spin": "doublet", "⟨S²⟩_in_ωB97M-V": 0.754}], "notes_on_the_results": {"doubts": ["ωB97M-V's reaction energy is 32 kJ/mol below CCSD(T)'s 351 (both electronic), so the main value is unsure."]}, "run_times": ["search over shapes, conformers and spins, with the learned potential OrbMol-v2, 3 runs (9 to 42 atoms): 11 to 476 s each on 4 vCPUs (AMD EPYC).", "PBE0-D3(BJ) relaxations and vibrations, in the DFT code, 2 runs (33 to 42 atoms): 774 to 1,066 s each on 16 vCPUs (AMD EPYC).", "single points in four functionals, with PBE0's charges and bond orders, in the DFT code, 2 runs (33 to 42 atoms): 428 to 433 s each on 16 vCPUs (AMD EPYC).", "PBE0-D3(BJ) relaxations and vibrations, in the DFT code (9 atoms): 16 s on 4 vCPUs (AMD EPYC).", "single points in four functionals, with PBE0's charges and bond orders, in the DFT code (9 atoms): 31 s on 4 vCPUs (AMD EPYC).", "CCSD(T) in a triple-zeta basis, and MP2 in a quadruple-zeta one, in the DFT code, 2 runs (33 to 42 atoms): 160 to 294 s each on one H200.", "CCSD(T) in a triple-zeta basis, and MP2 in a quadruple-zeta one, in the DFT code (9 atoms): 28 s on 8 vCPUs (AMD EPYC).", "PBE0-D3(BJ) single points of the two unrelaxed fragments, in the DFT code (33 atoms): 20 s on 16 vCPUs (AMD EPYC)."]}